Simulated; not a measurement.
{"material": "amorphous Si₀.₉Hf₀.₁O₂ on monolayer MoTe₂", "family": "amorphous insulators on monolayer channels", "design": {"channel": "MoTe2", "host": "Si", "guest": "Hf", "share": 0.1, "nitrogen": 0}, "what": "one cell of amorphous Si₀.₉Hf₀.₁O₂", "formula": "Hf4O76Si34", "method": "Quenched from the melt with the learned potential PET-MAD, which also gave the vibrations, and relaxed with its cell in r²SCAN (our DFT code). The gap with vibrations is from one snapshot, so its difference from the gap at rest is noisy. A gap is at Γ. It passes over one filled level for every 20 anions, and up to as many empty ones that are spread over fewer than ten atoms. The optical permittivity is from r²SCAN in VASP.", "check_against_measurements": {"summary": "This method failed its check, against 20 barriers for holes by photoemission on MoS₂ and WS₂ of one or more layers. A change of insulator was 1.31 eV off (root mean square), where 0.5 was allowed and predicting no change gives 1.28. The values were 1.0 eV off, and the worst, one each of TiO₂ and ZnO, 2.5 eV. Three changes of channel on silica were 0.95 eV off, against 0.57. Six conduction edges by internal photoemission were from 0.4 eV too low to 1.4 eV too high. These figures are from before hydrogen was tethered to the anions in the melt. The channel's gap, which the barrier for electrons subtracts, is unchecked, as are the density, the permittivity and the bonds.", "properties": {}}, "caveats": ["By our own rule, a cell is partly crystallised if its cations' strongest Bragg peak is over half a perfect crystal's. Glassy ones have 0.15 to 0.4 of it, and some lie between.", "The hybrid's gaps of these glasses can miss those of real films by about 2 eV either way. Silica's is 9.9 eV against a measured 8.9 (Afanas'ev and Stesmans, 2000)."], "quench_ps": 13.8, "partly_crystallised": false, "density_g_cm3": 2.942, "optical_permittivity_zz": 2.335, "gap_ev": {"r2scan": 5.562, "hse06": 6.714, "dielectric_dependent_pbe0": 9.304, "dielectric_dependent_pbe0_with_vibrations": 8.87}, "cations": {"Hf": {"anions_around": 5.5, "median_bond_angstrom": 2.01}, "Si": {"anions_around": 4.0, "median_bond_angstrom": 1.621}}, "largest_force_left_ev_angstrom": 0.026, "structure_from_learned_potential": {"lattice_angstrom": [[11.729, 0.0, 0.0], [0.0, 11.729, 0.0], [0.0, 0.0, 11.729]], "sites_fractional": [["Si", 0.6572, 0.334, 0.2465], ["Si", 0.6411, 0.8731, 0.1563], ["Si", 0.7995, 0.28, 0.6044], ["Hf", 0.0834, 0.3482, 0.5487], ["Si", 0.7091, 0.9881, 0.8182], ["O", 0.4813, 0.4137, 0.5635], ["O", 0.9856, 0.9332, 0.2436], ["O", 0.4948, 0.0933, 0.6818], ["Si", 0.9424, 0.6367, 0.9132], ["O", 0.1872, 0.9501, 0.9467], ["O", 0.6059, 0.5992, 0.5832], ["O", 0.1818, 0.4948, 0.4858], ["Si", 0.8076, 0.5482, 0.2915], ["O", 0.9571, 0.7516, 0.4208], ["O", 0.5611, 0.8802, 0.2682], ["O", 0.1285, 0.1302, 0.8206], ["O", 0.3837, 0.8295, 0.3887], ["O", 0.4889, 0.1087, 0.9331], ["O", 0.2947, 0.554, 0.8892], ["Hf", 0.1479, 0.7988, 0.702], ["O", 0.2214, 0.6661, 0.3787], ["Si", 0.0379, 0.5356, 0.7065], ["Hf", 0.0403, 0.6076, 0.4289], ["Si", 0.4737, 0.0379, 0.0526], ["O", 0.9518, 0.8718, 0.0348], ["O", 0.0341, 0.616, 0.0138], ["O", 0.6382, 0.7534, 0.0848], ["O", 0.6549, 0.5315, 0.0333], ["O", 0.0007, 0.1966, 0.2396], ["Si", 0.3017, 0.4709, 0.1722], ["O", 0.8637, 0.0594, 0.0941], ["Si", 0.2587, 0.7951, 0.4296], ["Si", 0.5677, 0.3288, 0.4956], ["O", 0.7847, 0.7422, 0.5619], ["O", 0.9443, 0.1007, 0.6644], ["O", 0.7629, 0.4252, 0.2472], ["O", 0.1596, 0.8703, 0.3726], ["Si", 0.6823, 0.6766, 0.4981], ["O", 0.8681, 0.9476, 0.5048], ["Si", 0.2543, 0.8812, 0.0466], ["O", 0.5816, 0.3544, 0.3594], ["Si", 0.9266, 0.8771, 0.899], ["O", 0.7693, 0.1522, 0.5547], ["Si", 0.5991, 0.4078, 0.0068], ["Si", 0.1335, 0.6574, 0.099], ["O", 0.5248, 0.9814, 0.4768], ["O", 0.1406, 0.9985, 0.6374], ["O", 0.3852, 0.9282, 0.0425], ["O", 0.0964, 0.4134, 0.7051], ["Si", 0.1158, 0.1935, 0.3166], ["Si", 0.3017, 0.2028, 0.1245], ["O", 0.308, 0.3415, 0.1249], ["O", 0.6668, 0.3295, 0.9179], ["O", 0.1822, 0.5386, 0.1511], ["O", 0.2399, 0.792, 0.5632], ["O", 0.774, 0.8856, 0.1913], ["Si", 0.9002, 0.8136, 0.5304], ["O", 0.7284, 0.1171, 0.8637], ["O", 0.422, 0.1327, 0.1407], ["O", 0.4789, 0.43, 0.9446], ["O", 0.7958, 0.6322, 0.1833], ["O", 0.6894, 0.3489, 0.5572], ["O", 0.9455, 0.5446, 0.8114], ["O", 0.7264, 0.2163, 0.2297], ["O", 0.3267, 0.4717, 0.3077], ["O", 0.3996, 0.5941, 0.4798], ["O", 0.8042, 0.2875, 0.7442], ["O", 0.1671, 0.2115, 0.5992], ["Si", 0.5164, 0.868, 0.3975], ["Si", 0.3596, 0.6553, 0.8114], ["Si", 0.4641, 0.0854, 0.5463], ["O", 0.0825, 0.7316, 0.2064], ["O", 0.1302, 0.6362, 0.7179], ["O", 0.2944, 0.7729, 0.793], ["O", 0.9932, 0.8103, 0.6293], ["O", 0.7323, 0.5965, 0.3966], ["O", 0.4107, 0.5942, 0.6976], ["Si", 0.7238, 0.6452, 0.0659], ["Si", 0.0525, 0.0558, 0.7335], ["Si", 0.4102, 0.5469, 0.9688], ["Si", 0.4722, 0.0455, 0.8096], ["O", 0.3279, 0.0661, 0.5264], ["O", 0.3936, 0.5501, 0.1058], ["O", 0.8166, 0.6586, 0.9643], ["O", 0.3332, 0.035, 0.8117], ["O", 0.8642, 0.2636, 0.9757], ["O", 0.5751, 0.9499, 0.8212], ["O", 0.2548, 0.1609, 0.9999], ["O", 0.228, 0.744, 0.04], ["O", 0.5105, 0.2039, 0.4968], ["O", 0.1989, 0.9214, 0.1658], ["Si", 0.8341, 0.0412, 0.5996], ["Si", 0.2891, 0.546, 0.416], ["Hf", 0.8687, 0.2139, 0.1398], ["Si", 0.4769, 0.5505, 0.5869], ["O", 0.1276, 0.0925, 0.416], ["O", 0.5938, 0.7702, 0.4515], ["O", 0.0037, 0.9563, 0.816], ["O", 0.2204, 0.1684, 0.2286], ["O", 0.918, 0.3191, 0.5495], ["O", 0.5813, 0.351, 0.132], ["O", 0.4655, 0.6602, 0.9073], ["Si", 0.1931, 0.092, 0.5386], ["Si", 0.1039, 0.8644, 0.2476], ["O", 0.7529, 0.9759, 0.6886], ["O", 0.9768, 0.7571, 0.853], ["Si", 0.2294, 0.0734, 0.8969], ["O", 0.7915, 0.902, 0.8891], ["Si", 0.7708, 0.25, 0.8738], ["Si", 0.8918, 0.936, 0.1429], ["O", 0.9398, 0.529, 0.3257], ["O", 0.9829, 0.5498, 0.5755], ["O", 0.5962, 0.982, 0.0826], ["O", 0.1229, 0.3116, 0.3831]]}, "structure_after_r2scan": {"lattice_angstrom": [[11.546, 0.046, 0.05], [0.046, 12.167, -0.327], [0.05, -0.327, 11.601]], "sites_fractional": [["Si", 0.657, 0.344, 0.2447], ["Si", 0.639, 0.8678, 0.1573], ["Si", 0.802, 0.2692, 0.597], ["Hf", 0.0835, 0.3548, 0.5433], ["Si", 0.7038, 0.988, 0.8035], ["O", 0.4876, 0.421, 0.5635], ["O", 0.9847, 0.9334, 0.2402], ["O", 0.4852, 0.0916, 0.6862], ["Si", 0.943, 0.6418, 0.9146], ["O", 0.1824, 0.9561, 0.9688], ["O", 0.6015, 0.612, 0.5906], ["O", 0.1751, 0.5026, 0.4853], ["Si", 0.8059, 0.5572, 0.3008], ["O", 0.9299, 0.7448, 0.3968], ["O", 0.5619, 0.8753, 0.2738], ["O", 0.1221, 0.1126, 0.8298], ["O", 0.3759, 0.8341, 0.3939], ["O", 0.4907, 0.0987, 0.9341], ["O", 0.296, 0.554, 0.8962], ["Hf", 0.1424, 0.7821, 0.7145], ["O", 0.2138, 0.6731, 0.3946], ["Si", 0.039, 0.5263, 0.7142], ["Hf", 0.0303, 0.6193, 0.4559], ["Si", 0.4794, 0.0394, 0.0568], ["O", 0.9544, 0.8776, 0.0196], ["O", 0.0439, 0.636, 0.0073], ["O", 0.6324, 0.7459, 0.0905], ["O", 0.6667, 0.5297, 0.0293], ["O", 0.0096, 0.1949, 0.2233], ["Si", 0.3038, 0.4764, 0.1659], ["O", 0.855, 0.0518, 0.0972], ["Si", 0.252, 0.8007, 0.4442], ["Si", 0.565, 0.3257, 0.4951], ["O", 0.7801, 0.7546, 0.5705], ["O", 0.9288, 0.0859, 0.6946], ["O", 0.7535, 0.4386, 0.261], ["O", 0.1465, 0.8698, 0.3915], ["Si", 0.6735, 0.6899, 0.5071], ["O", 0.8913, 0.94, 0.5171], ["Si", 0.2567, 0.8883, 0.0615], ["O", 0.574, 0.3431, 0.3575], ["Si", 0.932, 0.873, 0.8827], ["O", 0.7866, 0.1432, 0.5399], ["Si", 0.6061, 0.4107, 0.0058], ["Si", 0.1441, 0.6683, 0.098], ["O", 0.5222, 0.9893, 0.475], ["O", 0.1306, 0.0128, 0.6152], ["O", 0.3863, 0.9374, 0.052], ["O", 0.1039, 0.4113, 0.7081], ["Si", 0.1206, 0.1976, 0.3078], ["Si", 0.3126, 0.2127, 0.1216], ["O", 0.3105, 0.3474, 0.1196], ["O", 0.6772, 0.3225, 0.9258], ["O", 0.1891, 0.5496, 0.1386], ["O", 0.2456, 0.802, 0.581], ["O", 0.7764, 0.8773, 0.1822], ["Si", 0.8986, 0.8069, 0.5181], ["O", 0.7193, 0.1126, 0.8568], ["O", 0.435, 0.1449, 0.1395], ["O", 0.4899, 0.4341, 0.9343], ["O", 0.799, 0.6299, 0.1881], ["O", 0.6918, 0.3353, 0.5511], ["O", 0.9462, 0.5397, 0.8215], ["O", 0.7327, 0.234, 0.2149], ["O", 0.3187, 0.4829, 0.3035], ["O", 0.3989, 0.5931, 0.4808], ["O", 0.7986, 0.2742, 0.7379], ["O", 0.1625, 0.2207, 0.5917], ["Si", 0.5106, 0.8717, 0.4033], ["Si", 0.3566, 0.6515, 0.8196], ["Si", 0.4591, 0.0912, 0.5478], ["O", 0.0887, 0.7391, 0.2082], ["O", 0.1315, 0.6257, 0.7211], ["O", 0.2864, 0.7639, 0.8074], ["O", 0.0098, 0.7618, 0.5902], ["O", 0.7214, 0.6121, 0.4002], ["O", 0.4026, 0.5915, 0.7], ["Si", 0.7255, 0.6442, 0.072], ["Si", 0.0544, 0.0448, 0.7294], ["Si", 0.4183, 0.5462, 0.9675], ["Si", 0.4673, 0.0365, 0.8086], ["O", 0.3233, 0.0749, 0.5199], ["O", 0.4049, 0.547, 0.1066], ["O", 0.8185, 0.6695, 0.9712], ["O", 0.3279, 0.017, 0.8168], ["O", 0.8764, 0.2411, 0.9605], ["O", 0.5713, 0.943, 0.8127], ["O", 0.2616, 0.1632, 0.9982], ["O", 0.2391, 0.7543, 0.0456], ["O", 0.5051, 0.2078, 0.5084], ["O", 0.2062, 0.9223, 0.1883], ["Si", 0.8342, 0.037, 0.5994], ["Si", 0.2824, 0.5546, 0.4178], ["Hf", 0.8748, 0.2043, 0.1261], ["Si", 0.4763, 0.5533, 0.5877], ["O", 0.1262, 0.0996, 0.4011], ["O", 0.5832, 0.7812, 0.4672], ["O", 0.0288, 0.9251, 0.7905], ["O", 0.2339, 0.1776, 0.2264], ["O", 0.9213, 0.3117, 0.548], ["O", 0.5787, 0.3655, 0.1322], ["O", 0.4688, 0.6568, 0.9099], ["Si", 0.1866, 0.1033, 0.5278], ["Si", 0.1029, 0.8662, 0.2593], ["O", 0.7302, 0.9821, 0.6672], ["O", 0.9703, 0.7494, 0.8378], ["Si", 0.227, 0.0654, 0.9064], ["O", 0.8015, 0.91, 0.8601], ["Si", 0.772, 0.2377, 0.8675], ["Si", 0.8921, 0.9337, 0.1373], ["O", 0.9371, 0.5348, 0.3435], ["O", 0.9754, 0.5341, 0.5872], ["O", 0.5981, 0.9751, 0.0879], ["O", 0.1235, 0.3136, 0.3774]]}, "run_times": ["r²SCAN and HSE06 on the channel in our DFT code, 2 runs (3 to 12 atoms): 17 to 235 s each on 16 vCPUs (AMD EPYC, Intel Xeon).", "melt, quench and vibrations of the glass with PET-MAD, 6 runs (114 atoms): 2,569 to 2,647 s each on 4 vCPUs (AMD EPYC).", "r²SCAN relaxation of the glass in our DFT code, 6 runs (114 atoms): 123 to 323 s each on 16 vCPUs (AMD EPYC, Intel Xeon).", "levels of the glass in our DFT code, once with HSE06 and twice with dielectric-dependent PBE0, 6 runs (114 atoms): 223 to 369 s each on 16 vCPUs (AMD EPYC, Intel Xeon).", "melt and quench of the film with PET-MAD, 16 runs (168 atoms): 1,228 to 3,355 s each on 4 vCPUs (AMD EPYC, Intel Xeon).", "relaxation of the sheet on the film with PET-MAD and D3, 16 runs (204 atoms): 530 to 1,029 s each on 4 vCPUs (AMD EPYC, Intel Xeon).", "r²SCAN+rVV10 relaxation of the stack in our DFT code, 16 runs (204 atoms): 97 to 325 s each on 16 vCPUs (AMD EPYC, Intel Xeon)."]}